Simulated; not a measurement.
{"formula": "LiGaO2", "space_group": "Pna2_1", "property": "relaxed structure and ground state", "method": {"name": "HSEsol", "program": "dft", "in_general": "The crystal is relaxed with density functional theory in a plane-wave PAW code, using HSEsol, a hybrid of PBEsol with a quarter of exact exchange at short range, with spin. DFT starts from a learned potential's guess (PET-MAD or PET-OMat) where that lies near the starting structure, and from the starting structure too where the guess goes far. A few collinear magnetic orders are tried wherever a moment survives, and the relaxation keeps the starting symmetry unless such an order lowers it. All this is at 0 K, for perfectly ordered crystals, without zero-point energy, spin–orbit coupling, a Hubbard U or long-range dispersion forces. Here r²SCAN relaxes each crystal first and searches its magnetic orders. HSEsol then relaxes it again on a coarser k-mesh, and its energy is corrected to the usual mesh by the change that r²SCAN shows between the two. In HSE06, where we tested it, that leaves an error of about 2 meV per atom in an insulator, and up to 20 in a metal. Where both functionals give a crystal no moments and a gap of over 0.15 eV, and r²SCAN shows that the coarser mesh displaces its structure, that is corrected in the same way.", "caveats": ["HSEsol keeps HSE06's screening length, which HSE06's authors chose partly by its agreement with 13 solids' measured band gaps, and this crystal may have been among them."]}, "values": {"volume_Å3_per_atom": 10.51, "density_g_per_cm3": 4.29, "formation_energy_eV_per_atom": -2.171, "band_gap_eV": 5.11, "least_direct_gap_eV": 5.11, "magnetic_order": "none"}, "structure": {"cell": {"a": 5.362, "b": 6.312, "c": 4.968}, "sites": [["Li", "4a", 0.082, 0.1243, 0], ["Ga", "4a", 0.0829, 0.6261, -0.0042], ["O", "4a", 0.0698, 0.6129, 0.6258], ["O", "4a", 0.0912, 0.1379, 0.6046]], "relaxed_in": "HSEsol", "starting_structure": "a measured one from the Crystallography Open Database", "before_relaxation": {"space_group": "Pna2_1", "cell": {"a": 5.395, "b": 6.367, "c": 5.005}, "sites": [["Li", "4a", 0.082, 0.128, 0], ["Ga", "4a", 0.0823, 0.6263, 0.01], ["O", "4a", 0.0682, 0.6117, 0.6405], ["O", "4a", 0.0931, 0.1376, 0.6163]]}}, "measured": ["Measured at an unlisted temperature: a = 5.395 Å, b = 6.367 Å and c = 5.005 Å (Inorganic Materials (USSR) 37, 281, 2001; COD 1526802). The relaxed volume is 2.2% smaller. In the measured cell, the relaxed fractional coordinates put every atom within 0.06 Å of its measured place."], "notes_on_the_results": {"notes": ["Relaxed LiGaO₂: space group Pna2_1, 16 atoms in the primitive cell, 10.51 Å³ per atom, 4.29 g/cm³", "Neighbours: Li has 4 O (1 at 1.95 and 3 at 1.97 Å) [LiO₄ tetrahedron, angles 107 to 116°]. Ga has 4 O (2 at 1.83 and 2 at 1.84 Å) [GaO₄ tetrahedron]. O1 has 2 Ga at 1.83 and 1.84 Å and 2 Li at 1.95 and 1.97 Å. O2 has 2 Ga at 1.83 and 1.84 Å and 2 Li at 1.97 Å. The shortest Li–Ga distance is 3.05 Å, Li–Li 3.07 Å and Ga–Ga 3.08 Å.", "Formation energy: −2.171 eV per atom, from bcc Li (space group Im-3m), α-Ga (space group Cmce) and O₂ molecules.", "Magnetism: no moments.", "r²SCAN had relaxed the crystal to 10.72 Å³ per atom.", "Band gap (HSEsol): 5.11 eV, direct, at Γ. On this structure r²SCAN's gap is 4.10 eV, and direct."]}, "run_times": {"this_calculation": ["r²SCAN single point, 4 runs (16 atoms): from 3 s (3×3×3 k-mesh) to 32 s (240 k-points) on 4 vCPUs, summing to 70 s.", "r²SCAN relaxation (16 atoms, 54 k-points, 4 steps): 16 s on 4 vCPUs (AMD EPYC).", "HSEsol relaxation (16 atoms, 3×3×3 k-mesh, 4 steps): 53 s on 16 vCPUs (AMD EPYC).", "r²SCAN single point with band energies (16 atoms, 72 k-points, bands at 93 k-points): 7 s on 16 vCPUs (AMD EPYC).", "r²SCAN single point with band energies (16 atoms, 72 k-points, bands at 4 k-points): 21 s on 4 vCPUs (Intel Xeon).", "HSEsol single point (16 atoms, 36 k-points): 13 s on 16 vCPUs (AMD EPYC).", "Together these used 27 vCPU-minutes."]}}